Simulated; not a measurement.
{"formula": "CaLaCuSe2S", "space_group": "Cmcm", "property": "Seebeck coefficient against doping and temperature", "of": {"carriers": "electrons"}, "method": {"name": "Boltzmann equation at a constant relaxation time, on HSE06's bands with spin–orbit coupling, as our own script fitted them to its levels and r²SCAN's", "program": "The DFT code and BoltzTraP2 26.3.1", "known_error": "In our only tests with gaps over 1 eV in r²SCAN, on three oxides and TiCoSb, whose gaps reach 2.2 eV, it fell short of all 14 measured coefficients, typically by a third. Our checks add no k-points between the lines that a note describes, so a value can occasionally be off by several times what they show, above all where many bands cross near an edge, as in a supercell."}, "notes": ["Each mass is that of one parabolic band with as many electrons and the same conductivity or Seebeck coefficient.", "The values without an axis are for grains of all orientations side by side.", "While one sign of carrier conducts, the coefficient depends on how the relaxation time changes with energy, and not on its length. The second set of values has scattering in proportion to the density of states, which in doped crystals missed measurements by more, nearly always falling short, and sometimes had the wrong sign.", "The highest power factor is sought among the dopings of 10¹⁷ to 10²¹ per cm³ that give the coefficient the carriers' own sign, and leave the Fermi level within 0.5 eV of the gap.", "Doping only moves the Fermi level in the static crystal's bands, which is crude at 10²¹ per cm³. Phonon drag and polarons are left out, and whether the crystal can be so doped or so heated isn't calculated.", "The remaining notes are on the crystal's structure and ground state.", "r²SCAN puts Cu's and Ag's filled d levels too high, so such a compound's gap is typically 0.6 to 1.1 eV too narrow, and can close."], "structure": {"cell": {"a": 4.055, "b": 12.943, "c": 10.976}, "sites": [["Ca", "4c", 0, 0.2576, 0.25], ["La", "4a", 0, 0, 0], ["Cu", "4c", 0, 0.5228, 0.25], ["Se", "8f", 0, 0.3496, 0.5848], ["S", "4c", 0, 0.9208, 0.25]], "relaxed_in": "r²SCAN", "starting_structure": "a calculated one from the Open Quantum Materials Database"}, "values": {"net_doping_per_cm3": [1e+18, 1e+19, 1e+20, 1e+21], "seebeck_coefficient_microvolt_per_K": {"300 K": [-452, -258, -94, -24], "600 K": [-541, -344, -160, -46], "900 K": [-594, -397, -207, -67]}, "seebeck_coefficient_with_scattering_by_density_of_states_microvolt_per_K": {"300 K": [-410, -218, -67, -3], "600 K": [-496, -300, -120, -15], "900 K": [-545, -347, -159, -29]}, "seebeck_coefficient_by_axis_microvolt_per_K": {"a": {"300 K": [-451, -257, -94, -26], "600 K": [-541, -345, -162, -52], "900 K": [-597, -400, -211, -75]}, "b": {"300 K": [-462, -267, -99, -12], "600 K": [-548, -351, -163, -27], "900 K": [-594, -396, -203, -42]}, "c": {"300 K": [-448, -254, -90, -28], "600 K": [-534, -337, -153, -47], "900 K": [-586, -388, -199, -62]}}, "conductivity_over_relaxation_time_1e18_per_ohm_m_s": {"300 K": [0.044, 0.44, 4.4, 37], "600 K": [0.043, 0.43, 4.3, 36], "900 K": [0.042, 0.42, 4.2, 35]}, "conductivity_over_relaxation_time_by_axis_1e18_per_ohm_m_s": {"a": {"300 K": [0.078, 0.77, 7.6, 69], "600 K": [0.076, 0.76, 7.5, 69], "900 K": [0.074, 0.74, 7.4, 68]}, "b": {"300 K": [0.026, 0.27, 2.9, 22], "600 K": [0.028, 0.28, 2.9, 21], "900 K": [0.028, 0.28, 2.8, 20]}, "c": {"300 K": [0.028, 0.28, 2.6, 20], "600 K": [0.026, 0.26, 2.5, 20], "900 K": [0.025, 0.25, 2.4, 19]}}, "undoped_seebeck_coefficient_microvolt_per_K": {"900 K": -471}, "undoped_seebeck_coefficient_with_scattering_by_density_of_states_microvolt_per_K": {"900 K": -869}, "undoped_seebeck_coefficient_by_axis_microvolt_per_K": {"a": {"900 K": -686}, "b": {"900 K": -220}, "c": {"900 K": -251}}, "undoped_conductivity_over_relaxation_time_1e18_per_ohm_m_s": {"900 K": 6.2e-05}, "undoped_conductivity_over_relaxation_time_by_axis_1e18_per_ohm_m_s": {"a": {"900 K": 9.8e-05}, "b": {"900 K": 4.7e-05}, "c": {"900 K": 4.1e-05}}, "undoped_carriers_of_each_sign_per_cm3": {"900 K": 1000000000000000.0}, "fermi_level_above_the_conduction_band_bottom_eV": {"300 K": [-0.07, -0.01, 0.1, 0.46], "600 K": [-0.2, -0.07, 0.08, 0.45], "900 K": [-0.34, -0.16, 0.04, 0.44]}, "conductivity_mass_in_electron_masses": {"300 K": [0.64, 0.64, 0.65, 0.76], "600 K": [0.65, 0.65, 0.66, 0.78], "900 K": [0.67, 0.67, 0.68, 0.8]}, "seebeck_mass_in_electron_masses": {"300 K": [0.73, 0.73, 0.72, 0.79], "600 K": [0.72, 0.72, 0.72, 0.78], "900 K": [0.73, 0.73, 0.73, 0.76]}, "highest_power_factor_over_relaxation_time_1e10_W_per_m_K2_s": {"300 K": 4.1, "600 K": 11, "900 K": 20}, "doping_at_that_power_factor_per_cm3": {"300 K": 5e+19, "600 K": 1e+20, "900 K": 3e+20}, "seebeck_coefficient_at_that_power_factor_microvolt_per_K": {"300 K": -131, "600 K": -134, "900 K": -136}, "gap_of_these_bands_eV": 1.83}, "ground_state": {"method": "r²SCAN", "program": "dft", "energy_above_hull_meV_per_atom": 74, "magnetic_order": "none"}, "notes_on_the_results": {"notes": ["The bands are r²SCAN's, corrected by a fit to HSE06's own levels at 48 k-points. Near the edges the fit misses a point that is left out of it by about 12 meV, on average.", "The bands have a gap of 1.83 eV, against a gap of 1.39 eV in r²SCAN with spin–orbit coupling. HSE06 places f bands only roughly, so these results would be unreliable if the narrow f bands of La lay near a band edge, which this calculation doesn't tell.", "Within 0.3 eV of their bottom, the conduction bands have minima at the zone-boundary point k = (0, 1, 0) (one valley). Here k is in the reciprocal axes of the conventional cell. Valleys with a barrier of under 15 meV between them count as one. Where two bands cross, the interpolation can make the crossing look like a valley.", "The sums count the calculated bands' states within 1.2 eV of the band edges, with BoltzTraP2's limit on the Fermi function's argument (fd._FD_XMAX) set to 60. For the second set, our script finds the mean squared velocity at each energy in bins of 0.005 meV, on up to eight randomly shifted k-meshes.", "BoltzTraP2 interpolated the bands from 478 k-points that symmetry leaves distinct, and misses further points near the edges by about 1 meV. The crystal's lattice planes lie up to 11.0 Å apart, so each k-point near a band edge was put on a line of 12 across the zone, at right angles to those planes. As a check, the sums were repeated with lines of half as many, and with a Fourier series that is smoother from one line to the next, each time with other random shifts. That changes the given tables of Seebeck coefficients and conductivities by 5% or less, with a coefficient's size taken as at least 86 μV/K and at most 500.", "The undoped values hang on the gap, and the coefficient above all on the assumption that electrons and holes have the same relaxation time. At 900 K they hold only for a perfect crystal, since a real one's defects can outnumber so few carriers. At 300 and 600 K so few carriers cross the gap that they aren't given."]}, "run_times": {"this_property": ["r²SCAN+SOC single point with band energies, 6 runs (12 atoms, 48 k-points): from 14 s (bands at 6 k-points) to 66 s (bands at 45 k-points) on 16 vCPUs (AMD EPYC), summing to 3.9 min.", "Gaussian-process model of a hybrid's correction to the bands, 4 runs: 1 to 2 s each on 4 vCPUs (AMD EPYC), summing to 6 s.", "HSE06+SOC single point with band energies, 3 runs (12 atoms, 12 k-points, light settings): from 2.4 min (bands at 18 k-points) to 2.4 min (bands at 12 k-points) on 16 vCPUs (AMD EPYC), summing to 7.2 min.", "r²SCAN+SOC single point with band energies, 4 runs (12 atoms, 48 k-points): from 30 s (bands at 76 k-points) to 1.7 min (bands at 75 k-points) on 16 vCPUs (Intel Xeon), summing to 4.9 min.", "BoltzTraP2, band interpolation and Boltzmann transport, 3 runs (12 atoms, 9 bands): from 8 s to 8 s (both of those: 478 irreducible k-points) on 4 vCPUs (AMD EPYC), summing to 24 s.", "BoltzTraP2, band interpolation and search for valleys (12 atoms, 9 bands, 183 irreducible k-points): 3 s on 4 vCPUs (AMD EPYC).", "Together these used 4.3 vCPU-hours."]}}